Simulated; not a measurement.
{"formula": "Ca2ZrWO6", "space_group": "P2_1/c", "property": "Bader charges", "method": {"name": "r²SCAN+U (U = 3 eV on W), with Bader's analysis of the density", "program": "our DFT code", "known_error": "In our tests on over 100 crystals, our DFT code's and VASP's mean charges of an element differed by 0.01 e in the median, and by about 0.3 e at most, in perchlorates, where our DFT code's match a calculation with all the electrons."}, "notes": ["A Bader charge is not an oxidation state: in a salt it's usually smaller, and in an alloy it also counts how the atoms share the space.", "Our own script averages the atoms' charges, and gives any maximum of the density on a bond between two like atoms of a non-metal or metalloid to those atoms.", "The values leave out spin–orbit coupling.", "The remaining notes are on the crystal's structure and ground state.", "The gap in r²SCAN+U may be too narrow, but a U on Mo or W can also open a gap in a crystal that is really a metal.", "The magnetic orders were compared without spin–orbit coupling, which is strong on W, and can change which is lowest.", "r²SCAN+U can choose the wrong magnetic order, or give one to a crystal that really has none."], "caution": "The crystal's structure or ground state is in some doubt; see the notes after the results.", "structure": {"cell": {"a": 5.548, "b": 5.719, "c": 9.645, "beta": 125.19}, "sites": [["Ca", "4e", 0.2659, 0.0528, 0.7493], ["Zr", "2a", 0, 0, 0], ["W", "2d", 0.5, 0, 0.5], ["O", "4e", 0.1521, 0.0355, 0.2552], ["O", "4e", 0.2545, 0.7051, 0.0562], ["O", "4e", 0.3591, 0.2092, 0.0541]], "relaxed_in": "r²SCAN+U (U = 3 eV on W)", "starting_structure": "a guess, made by putting other elements into a known structure and scaling its cell"}, "values": {"mean_charges_e": {"Ca": 1.6, "Zr": 2.62, "W": 2.49, "O": -1.39}, "mean_basin_volumes_Å3": {"Ca": 11.7, "Zr": 9.9, "W": 11.0, "O": 13.5}}, "ground_state": {"method": "r²SCAN+U", "program": "our DFT code", "energy_above_hull_meV_per_atom": 57, "magnetic_order": "antiferromagnetic"}, "notes_on_the_results": {"notes": ["The remaining notes are on the crystal's structure and ground state.", "The lowest calculated mixture of competing phases rests on the fitted energy of W, with which that metal's compounds are usually off by 0.1 eV for each of its atoms, and seldom by over 0.3. Alloys and other metal-rich compounds of W are left out in r²SCAN+U, and one of them might lower the mixture."]}, "run_times": {"this_property": ["Our DFT code, r²SCAN+U single point with Bader charges (40 atoms, 96 k-points, spin-polarised): 5.7 min on 16 vCPUs (AMD EPYC)."]}}